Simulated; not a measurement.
{"formula": "Ra4UN4", "space_group": "C2/m", "property": "magnetic ground state among collinear orders", "method": {"name": "r²SCAN+rVV10", "program": "dft", "known_error": "On compounds of Ce, Yb and the actinides in our tests, it told rightly whether a magnet has a net moment or is an antiferromagnet in 29 of 41, and gave moments to 30 of 43 that have no magnetic order."}, "notes": ["The moments are spins alone, and a site's is that within a sphere whose radius is about 0.4 of its atom's shortest bond.", "The values with spin–orbit coupling rest on a further run, with no atom moved and the spins started along c. All the others leave it out.", "The polarisation is averaged over about 0.1 eV.", "Nearly all the compounds of Ra from which the hull is built are copies of like elements' compounds, so a missing competing phase is likelier than usual.", "In our tests against measurement, r²SCAN bound U₂N₃ too strongly, by 0.12 to 0.15 eV per atom, though it had UN's formation energy right.", "This is the lowest state found from two collinear starts.", "DFT can miss strong correlation in the 5f bands of uranium, so the real states at the Fermi level may be quite different."], "caution": "Some of these results are doubtful; see the notes after them.", "structure": {"cell": {"a": 13, "b": 3.792, "c": 11.006, "beta": 112.32}, "sites": [["Ra", "4i", 0.222, 0, 0.834], ["Ra", "4i", 0.4247, 0, 0.6747], ["U", "2a", 0, 0, 0], ["N", "4i", 0.1218, 0, 0.1802], ["N", "4i", 0.4157, 0, 0.0611]], "relaxed_in": "r²SCAN+rVV10", "starting_structure": "a guess, made by putting other elements into another crystal's structure, with its cell estimated from like compounds, by learned potentials and a fit to DFT's volumes"}, "values": {"magnetic_order": "ferromagnetic", "kind_of_order_is_decided_in_this_method": false, "net_moment_μB_per_formula_unit": 0.35, "magnetisation_T": 0.016, "site_moments_μB": {"U": 0.03}, "spin_polarisation_at_fermi_level_percent": 23, "with_spin_orbit": {"net_spin_moment_μB_per_formula_unit": 0.24}, "without_it_on_the_same_k_points": {"net_spin_moment_μB_per_formula_unit": 0.25}}, "ground_state": {"method": "r²SCAN+rVV10", "program": "dft", "energy_above_hull_meV_per_atom": 0}, "notes_on_the_results": {"notes": ["The magnetic order is undecided, since no order with opposed spins was tried. The values are for parallel spins. DFT often gives a metal weak moments that the real one lacks, so this one's may not be real.", "Its states at the Fermi level have no value with spin–orbit coupling, since the ground state and the further runs with it and without it don't all have the same net moment, which may or may not be the coupling's doing."]}}